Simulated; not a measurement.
{"series": "Wet etching by H₂SO₅, as an oxidant, with 3 further water molecules: MH₂ with two M′H₃ groups, one of which leaves", "what_changes": "the elements M and M′", "about": "These values are gathered from the members' own records, and the series may have further members that aren't given here. A pair of members is compared in the methods that have both. The methods disagree on it if two put it in opposite orders, each by more than any stated margin, and it's otherwise too close to tell if one is within that margin. Signs are counted likewise. A percentage is null where the mean size is within the margin. Agreement between methods doesn't show that they're right.", "quantities": [{"quantity": "the free-energy barrier at 25 °C, in kJ/mol, as the largest rise from the separate reactants, their complex or an intermediate", "methods_and_checks": ["Each cluster is a free molecule, whose name gives the bond that breaks after a dash, or as atoms 1 and 2 of its SMILES, and one step's rate isn't a film's etch rate. The functionals' values are def2-TZVPD single points by PySCF 2.15.1, in SMD water unless another continuum is named, on B3LYP-D4's structures, which a learned potential proposed, and with B3LYP-D4's vibrations. Any CCSD(T) is Psi4 1.11's DLPNO, with MP2's correction to the basis limit and ωB97M-V's solvation. The separate reactants are the cluster alone, and the etchant with its waters, each at 1 mol/L but for water, which is pure. Every method's barrier is along the path whose top is the lowest found by ωB97M-V, though it may start from a minimum beside that path, and every method's highest free energy is on that same path, which needn't be the lowest by the other methods. These calculations missed their check against measurements. ωB97M-V's barriers are 13 kJ/mol (17%) off on average for molecules in water, and order 49 of 53 clearly different pairs rightly, but its differences are about as far off as the measured ones are large. Against films' etch rates it's 27 kJ/mol (30%) off for Si, Ge and their compounds, and 44 (54%) too low for metals' oxides. It orders only 24 of 35 clear pairs of films rightly, and wrongly makes nitride faster than silica in dilute HF, and Ge slower than Si in H₂O₂.", "In our oxidations by peroxides, ωB97M-V is on average 14 kJ/mol (about 12% of the barrier) above CCSD(T) at 100 highest saddles whose O–O is over 1.7 Å, by up to 49, but on average level with it at 292 shorter ones. So a barrier with a long O–O is probably too high, and its choice between two mechanisms with unlike O–O lengths is unreliable.", "The products' complex is the lowest oxidised form that was found, which may lie further steps beyond the last saddle.", "The etchant's parts start together, and the cost of bringing them together from a dilute bath is left out."], "members": [{"member": "SiH₂(SiH₃)–SiH₃", "note": "Oxidation in one step. Its zero leaves out the coming together of HSO₅⁻ and H₃O⁺ from a dilute bath, whose free energy is +20 kJ/mol by ωB97M-V at 1 mol/L, from three waters round each. Its record lists a doubt.", "ωB97M-V": 134.3, "PBE0-D3(BJ)": 117.3, "r²SCAN-D4": 89.8, "LC-ωPBE-D3(BJ)": 148.1, "ωB97M-V in C-PCM": 152.1}, {"member": "SiH₂(GeH₃)–GeH₃", "note": "Oxidation in one step. Its zero leaves out the coming together of HSO₅⁻ and H₃O⁺ from a dilute bath, whose free energy is +20 kJ/mol by ωB97M-V at 1 mol/L, from three waters round each.", "ωB97M-V": 136.8, "PBE0-D3(BJ)": 114.3, "r²SCAN-D4": 82.9, "LC-ωPBE-D3(BJ)": 154.2, "ωB97M-V in C-PCM": 149.3}, {"member": "GeH₂(SiH₃)–SiH₃", "note": "Oxidation in one step. Its zero leaves out the coming together of HSO₅⁻ and H₃O⁺ from a dilute bath, whose free energy is +20 kJ/mol by ωB97M-V at 1 mol/L, from three waters round each.", "ωB97M-V": 130.4, "PBE0-D3(BJ)": 108.9, "r²SCAN-D4": 78.2, "LC-ωPBE-D3(BJ)": 147.2, "ωB97M-V in C-PCM": 142.1}, {"member": "GeH₂(GeH₃)–GeH₃", "note": "Oxidation in one step. Its zero leaves out the coming together of HSO₅⁻ and H₃O⁺ from a dilute bath, whose free energy is +20 kJ/mol by ωB97M-V at 1 mol/L, from three waters round each. Its record lists a doubt.", "ωB97M-V": 146.9, "PBE0-D3(BJ)": 118.2, "r²SCAN-D4": 85.5, "LC-ωPBE-D3(BJ)": 168.1, "ωB97M-V in C-PCM": 163.7}], "agreement": {"margin": 4.0, "all methods": {"on_each_member's_sign": {"agree": 4, "disagree": 0}, "on_each_pair's_order": {"agree": 2, "disagree": 2, "too_close_to_tell": 2}}, "PBE0-D3(BJ) against ωB97M-V": {"on_each_member's_sign": {"agree": 4, "disagree": 0}, "on_each_pair's_order": {"agree": 2, "disagree": 0, "too_close_to_tell": 4}, "mean_difference": -22.4, "mean_absolute_difference_as_percent_of_the_mean_size": 16.4, "mean_absolute_difference_in_changes_between_members_as_percent_of_their_mean_size": 69.4}, "r²SCAN-D4 against ωB97M-V": {"on_each_member's_sign": {"agree": 4, "disagree": 0}, "on_each_pair's_order": {"agree": 2, "disagree": 1, "too_close_to_tell": 3}, "mean_difference": -53.0, "mean_absolute_difference_as_percent_of_the_mean_size": 38.7, "mean_absolute_difference_in_changes_between_members_as_percent_of_their_mean_size": 100.8}, "LC-ωPBE-D3(BJ) against ωB97M-V": {"on_each_member's_sign": {"agree": 4, "disagree": 0}, "on_each_pair's_order": {"agree": 4, "disagree": 0, "too_close_to_tell": 2}, "mean_difference": 17.3, "mean_absolute_difference_as_percent_of_the_mean_size": 12.6, "mean_absolute_difference_in_changes_between_members_as_percent_of_their_mean_size": 43.8}, "ωB97M-V in C-PCM against ωB97M-V": {"on_each_member's_sign": {"agree": 4, "disagree": 0}, "on_each_pair's_order": {"agree": 4, "disagree": 0, "too_close_to_tell": 2}, "mean_difference": 14.7, "mean_absolute_difference_as_percent_of_the_mean_size": 10.7, "mean_absolute_difference_in_changes_between_members_as_percent_of_their_mean_size": 43.5}}}, {"quantity": "the path's highest free energy above the separate reactants at 25 °C, in kJ/mol", "methods_and_checks": ["Each cluster is a free molecule, whose name gives the bond that breaks after a dash, or as atoms 1 and 2 of its SMILES, and one step's rate isn't a film's etch rate. The functionals' values are def2-TZVPD single points by PySCF 2.15.1, in SMD water unless another continuum is named, on B3LYP-D4's structures, which a learned potential proposed, and with B3LYP-D4's vibrations. Any CCSD(T) is Psi4 1.11's DLPNO, with MP2's correction to the basis limit and ωB97M-V's solvation. The separate reactants are the cluster alone, and the etchant with its waters, each at 1 mol/L but for water, which is pure. Every method's barrier is along the path whose top is the lowest found by ωB97M-V, though it may start from a minimum beside that path, and every method's highest free energy is on that same path, which needn't be the lowest by the other methods. These calculations missed their check against measurements. ωB97M-V's barriers are 13 kJ/mol (17%) off on average for molecules in water, and order 49 of 53 clearly different pairs rightly, but its differences are about as far off as the measured ones are large. Against films' etch rates it's 27 kJ/mol (30%) off for Si, Ge and their compounds, and 44 (54%) too low for metals' oxides. It orders only 24 of 35 clear pairs of films rightly, and wrongly makes nitride faster than silica in dilute HF, and Ge slower than Si in H₂O₂.", "In our oxidations by peroxides, ωB97M-V is on average 14 kJ/mol (about 12% of the barrier) above CCSD(T) at 100 highest saddles whose O–O is over 1.7 Å, by up to 49, but on average level with it at 292 shorter ones. So a barrier with a long O–O is probably too high, and its choice between two mechanisms with unlike O–O lengths is unreliable.", "The products' complex is the lowest oxidised form that was found, which may lie further steps beyond the last saddle.", "The etchant's parts start together, and the cost of bringing them together from a dilute bath is left out."], "members": [{"member": "SiH₂(SiH₃)–SiH₃", "ωB97M-V": 134.3, "PBE0-D3(BJ)": 117.3, "r²SCAN-D4": 89.8, "LC-ωPBE-D3(BJ)": 148.1, "ωB97M-V in C-PCM": 152.1}, {"member": "SiH₂(GeH₃)–GeH₃", "ωB97M-V": 136.8, "PBE0-D3(BJ)": 114.3, "r²SCAN-D4": 82.9, "LC-ωPBE-D3(BJ)": 154.2, "ωB97M-V in C-PCM": 149.3}, {"member": "GeH₂(SiH₃)–SiH₃", "ωB97M-V": 130.4, "PBE0-D3(BJ)": 108.9, "r²SCAN-D4": 78.2, "LC-ωPBE-D3(BJ)": 147.2, "ωB97M-V in C-PCM": 142.1}, {"member": "GeH₂(GeH₃)–GeH₃", "ωB97M-V": 146.9, "PBE0-D3(BJ)": 118.2, "r²SCAN-D4": 85.5, "LC-ωPBE-D3(BJ)": 168.1, "ωB97M-V in C-PCM": 163.7}], "agreement": {"margin": 4.0, "all methods": {"on_each_member's_sign": {"agree": 4, "disagree": 0}, "on_each_pair's_order": {"agree": 2, "disagree": 2, "too_close_to_tell": 2}}, "PBE0-D3(BJ) against ωB97M-V": {"on_each_member's_sign": {"agree": 4, "disagree": 0}, "on_each_pair's_order": {"agree": 2, "disagree": 0, "too_close_to_tell": 4}, "mean_difference": -22.4, "mean_absolute_difference_as_percent_of_the_mean_size": 16.4, "mean_absolute_difference_in_changes_between_members_as_percent_of_their_mean_size": 69.4}, "r²SCAN-D4 against ωB97M-V": {"on_each_member's_sign": {"agree": 4, "disagree": 0}, "on_each_pair's_order": {"agree": 2, "disagree": 1, "too_close_to_tell": 3}, "mean_difference": -53.0, "mean_absolute_difference_as_percent_of_the_mean_size": 38.7, "mean_absolute_difference_in_changes_between_members_as_percent_of_their_mean_size": 100.8}, "LC-ωPBE-D3(BJ) against ωB97M-V": {"on_each_member's_sign": {"agree": 4, "disagree": 0}, "on_each_pair's_order": {"agree": 4, "disagree": 0, "too_close_to_tell": 2}, "mean_difference": 17.3, "mean_absolute_difference_as_percent_of_the_mean_size": 12.6, "mean_absolute_difference_in_changes_between_members_as_percent_of_their_mean_size": 43.8}, "ωB97M-V in C-PCM against ωB97M-V": {"on_each_member's_sign": {"agree": 4, "disagree": 0}, "on_each_pair's_order": {"agree": 4, "disagree": 0, "too_close_to_tell": 2}, "mean_difference": 14.7, "mean_absolute_difference_as_percent_of_the_mean_size": 10.7, "mean_absolute_difference_in_changes_between_members_as_percent_of_their_mean_size": 43.5}}}, {"quantity": "the free energy of the whole reaction with the neutral reagent, between separate molecules with no explicit water at 25 °C, in kJ/mol", "methods_and_checks": ["Each cluster is a free molecule, whose name gives the bond that breaks after a dash, or as atoms 1 and 2 of its SMILES, and one step's rate isn't a film's etch rate. The functionals' values are def2-TZVPD single points by PySCF 2.15.1, in SMD water unless another continuum is named, on B3LYP-D4's structures, which a learned potential proposed, and with B3LYP-D4's vibrations. Any CCSD(T) is Psi4 1.11's DLPNO, with MP2's correction to the basis limit and ωB97M-V's solvation. The separate reactants are the cluster alone, and the etchant with its waters, each at 1 mol/L but for water, which is pure.", "Against eight measured equilibria, ωB97M-V's net reactions are 28 kJ/mol (109%) too favourable for the four in which HF replaces a borate's OH, and 6 (47%) off on average for the rest."], "members": [{"member": "SiH₂(SiH₃)–SiH₃", "ωB97M-V": -512.2, "PBE0-D3(BJ)": -485.3, "r²SCAN-D4": -491.1, "LC-ωPBE-D3(BJ)": -504.8, "CCSD(T)": -518.3, "ωB97M-V in C-PCM": -513.3}, {"member": "SiH₂(GeH₃)–GeH₃", "ωB97M-V": -440.4, "PBE0-D3(BJ)": -418.7, "r²SCAN-D4": -422.1, "LC-ωPBE-D3(BJ)": -437.5, "CCSD(T)": -444.3, "ωB97M-V in C-PCM": -436.6}, {"member": "GeH₂(SiH₃)–SiH₃", "ωB97M-V": -440.6, "PBE0-D3(BJ)": -419.1, "r²SCAN-D4": -422.3, "LC-ωPBE-D3(BJ)": -437.4, "CCSD(T)": -444.2, "ωB97M-V in C-PCM": -437.7}, {"member": "GeH₂(GeH₃)–GeH₃", "ωB97M-V": -363.7, "PBE0-D3(BJ)": -347.2, "r²SCAN-D4": -349.1, "LC-ωPBE-D3(BJ)": -365.4, "CCSD(T)": -367.3, "ωB97M-V in C-PCM": -356.2}], "agreement": {"margin": 4.0, "all methods": {"on_each_member's_sign": {"agree": 4, "disagree": 0}, "on_each_pair's_order": {"agree": 5, "disagree": 0, "too_close_to_tell": 1}}, "PBE0-D3(BJ) against ωB97M-V": {"on_each_member's_sign": {"agree": 4, "disagree": 0}, "on_each_pair's_order": {"agree": 5, "disagree": 0, "too_close_to_tell": 1}, "mean_difference": 21.7, "mean_absolute_difference_as_percent_of_the_mean_size": 4.9, "mean_absolute_difference_in_changes_between_members_as_percent_of_their_mean_size": 7.0}, "r²SCAN-D4 against ωB97M-V": {"on_each_member's_sign": {"agree": 4, "disagree": 0}, "on_each_pair's_order": {"agree": 5, "disagree": 0, "too_close_to_tell": 1}, "mean_difference": 18.1, "mean_absolute_difference_as_percent_of_the_mean_size": 4.1, "mean_absolute_difference_in_changes_between_members_as_percent_of_their_mean_size": 4.4}, "LC-ωPBE-D3(BJ) against ωB97M-V": {"on_each_member's_sign": {"agree": 4, "disagree": 0}, "on_each_pair's_order": {"agree": 5, "disagree": 0, "too_close_to_tell": 1}, "mean_difference": 2.95, "mean_absolute_difference_as_percent_of_the_mean_size": 0.9, "mean_absolute_difference_in_changes_between_members_as_percent_of_their_mean_size": 6.2}, "CCSD(T) against ωB97M-V": {"on_each_member's_sign": {"agree": 4, "disagree": 0}, "on_each_pair's_order": {"agree": 5, "disagree": 0, "too_close_to_tell": 1}, "mean_difference": -4.3, "mean_absolute_difference_as_percent_of_the_mean_size": 1.0, "mean_absolute_difference_in_changes_between_members_as_percent_of_their_mean_size": 1.8}, "ωB97M-V in C-PCM against ωB97M-V": {"on_each_member's_sign": {"agree": 4, "disagree": 0}, "on_each_pair's_order": {"agree": 5, "disagree": 0, "too_close_to_tell": 1}, "mean_difference": 3.28, "mean_absolute_difference_as_percent_of_the_mean_size": 0.9, "mean_absolute_difference_in_changes_between_members_as_percent_of_their_mean_size": 6.0}}}]}